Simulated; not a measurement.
{"formula": "C14H11KO4", "space_group": "C2/c", "property": "effective masses", "method": {"name": "r²SCAN+rVV10 without spin–orbit coupling or phonons, as the bare bands' conductivity masses, averaged over each edge's carriers at 300 K", "program": "The DFT code and BoltzTraP2 26.3.1"}, "notes": ["The layers lie in the bc plane.", "A carrier's mass is the harmonic mean over directions.", "The distance to the next band is the least at one k-point, among the states within 0.1 eV of the edge.", "A density-of-states mass gives the effective density of states at 300 K, and can lie under the conductivity mass where a band isn't parabolic.", "Values are capped at 50 mₑ. A heavier mass is only rough, and the interpolation's noise can make it far too light.", "Coordinates of k are in the reciprocal axes of the conventional cell.", "The remaining notes are on the crystal's structure and ground state.", "The gap in r²SCAN+rVV10 is typically 20 to 30% too narrow, by our tests."], "caution": "Some of these results are doubtful; see the notes after them.", "values": {"electron_mass_mₑ": 5.0, "electron_masses_by_direction_mₑ": {"along b": 2.6, "normal to the ab plane": 6.0, "along a": 24}, "electron_mass_within_layers_mₑ": 3.6, "electron_density_of_states_mass_mₑ": 4.5, "effective_density_of_conduction_states_at_300_K_per_cm3": 2.4e+20, "conduction_bottom_at": "zone-boundary point k = (0.5, 0.5, 0)", "distance_to_the_next_conduction_band_eV": 0.0, "hole_mass_mₑ": 2.6, "hole_masses_by_direction_mₑ": {"along b": 0.89, "at 23° from the normal to the ab plane": "over 50", "at 3° from [10−1]": "over 50"}, "hole_mass_within_layers_mₑ": 1.8, "hole_density_of_states_mass_mₑ": 6.6, "effective_density_of_valence_states_at_300_K_per_cm3": 4.3e+20, "valence_top_at": "Γ", "distance_to_the_next_valence_band_eV": 0.0}, "structure": {"cell": {"a": 29.239, "b": 3.704, "c": 11.018, "beta": 96.48}, "sites": [["K", "4e", 0, 0.3243, 0.25], ["H", "4a", 0, 0, 0], ["H", "8f", 0.104, -0.0127, 0.2157], ["H", "8f", 0.1348, 0.4371, 0.8763], ["H", "8f", 0.1847, 0.0765, 0.3029], ["H", "8f", 0.2163, 0.4688, 0.464], ["H", "8f", 0.2411, 0.3464, 0.1772], ["C", "8f", 0.0667, 0.1448, 0.9835], ["C", "8f", 0.1147, 0.2063, 0.0401], ["C", "8f", 0.1285, 0.1076, 0.1609], ["C", "8f", 0.1464, 0.3594, 0.9696], ["C", "8f", 0.174, 0.158, 0.2095], ["C", "8f", 0.1917, 0.4108, 0.0187], ["C", "8f", 0.2056, 0.3086, 0.1387], ["O", "8f", 0.0379, 0.0268, 0.0556], ["O", "8f", 0.0557, 0.2024, 0.8729]], "relaxed_in": "r²SCAN+rVV10", "starting_structure": "a measured one from the Crystallography Open Database"}, "ground_state": {"method": "r²SCAN+rVV10", "program": "dft", "energy_above_hull_meV_per_atom": 145, "magnetic_order": "none"}, "notes_on_the_results": {"notes": ["Holes, whose edge lies at Γ: 0.89 mₑ along b, 140 at 23° from the normal to the ab plane and 300 at 3° from [10−1], with a harmonic mean of 2.64. Within the layers the mass runs from 0.89 mₑ along b to 160 along c, with a harmonic mean of 1.77, or 1.74 with the heavier counted as 50. Their density-of-states mass, with all bands and valleys, is 6.62 mₑ. At the edge's own wavevector, the next band lies 0.01 eV lower. Among the states within 0.1 eV of the edge, that vertical distance falls to zero.", "The remaining notes are on the crystal's structure and ground state.", "Its volume ends 5% smaller than in the measured structure from which it began. The calculation leaves out thermal and zero-point expansion."], "on_the_method": {"known_error": "We have no test on bands as narrow as its electrons', whose masses depend strongly on the functional, and whose real carriers often hop as small polarons, while in our tests the holes' masses of nine semiconductors were 13% off HSE06's."}}, "run_times": {"this_property": ["r²SCAN+rVV10 single point with band energies, 6 runs (60 atoms, 24 k-points): from 9 s (bands at 1 k-point) to 58 s (bands at 320 k-points) on 16 vCPUs (AMD EPYC), summing to 3.3 min.", "BoltzTraP2, band interpolation and Boltzmann transport (60 atoms, 14 bands, 257 irreducible k-points): 7 s on 4 vCPUs (Intel Xeon).", "Together these used 54 vCPU-minutes."]}}